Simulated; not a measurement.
{"formula": "Sc3SbO7", "space_group": "C222_1", "property": "lattice thermal conductivity", "of": {"temperature_K": 300}, "method": {"name": "harmonic phonons by finite displacements in r²SCAN", "program": "Our DFT code for the forces and phonopy 4.13 for the interpolation, with our own scripts for the force constants and sums", "known_error": "In our tests of r²SCAN, 11 of 136 crystals with a measured structure had an imaginary mode, and in 7 crystals whose lowest mode was at 20i to 73i cm⁻¹, VASP's lay within 9 cm⁻¹ of it."}, "notes": ["Wavevectors q are in the reciprocal axes of the conventional cell. After ≡ comes the shortest equivalent one.", "The values leave out spin–orbit coupling.", "The remaining notes are on the crystal's structure and ground state.", "The gap in r²SCAN is typically 20 to 30% too narrow, by our tests."], "caution": "Some of these results are doubtful; see the notes after them.", "values": {"conductivity_W_per_m_K": null}, "structure": {"cell": {"a": 7.142, "b": 9.998, "c": 7.087}, "sites": [["Sc", "4a", 0.0268, 0, 0], ["Sc", "8c", 0.2326, 0.2635, 0.7546], ["Sb", "4a", 0.5009, 0, 0], ["O", "4b", 0, 0.1282, 0.25], ["O", "4b", 0, 0.5812, 0.25], ["O", "4b", 0, 0.857, 0.25], ["O", "8c", 0.1942, 0.3681, 0.0399], ["O", "8c", 0.2096, 0.3755, 0.4679]], "relaxed_in": "r²SCAN", "starting_structure": "a calculated one from the Alexandria database"}, "ground_state": {"method": "r²SCAN", "program": "our DFT code", "energy_above_hull_meV_per_atom": 58, "magnetic_order": "none"}, "notes_on_the_results": {"notes": ["No conductivity was calculated, since the Boltzmann equation needs every phonon to be real.", "There are imaginary modes at 3 of the 6 wavevectors that were calculated. The lowest calculated mode is 104i cm⁻¹ at the zone-boundary point q = (1, 0, 0) ≡ (0, 1, 0). It has 71% of its kinetic energy on Sc and 29% on O. Sc moves furthest. So the crystal would distort at 0 K, unless zero-point motion prevents it. Heat can make such a structure stable, which harmonic phonons can't show."]}, "run_times": {"this_property": ["Our DFT code, r²SCAN single point (22 atoms, 4×4×4 k-mesh): 28 s on 4 vCPUs (AMD EPYC).", "Our DFT code, r²SCAN single point, 157 runs: from 8 s (22 atoms, 4×4×4 k-mesh) to 31 s (44 atoms, 32 k-points) on 16 vCPUs (AMD EPYC), summing to 50 min.", "Our DFT code, r²SCAN DFPT permittivity and Born charges with their ground state (22 atoms, 48 k-points, further k-points of its own for the field's response): 17 s on 16 vCPUs (AMD EPYC).", "phonopy, phonon spectrum and thermal properties from given force constants (22 atoms): 6 s on 4 vCPUs (AMD EPYC).", "phonopy, phonon density of states from given force constants (22 atoms): 3 s on 4 vCPUs (AMD EPYC).", "Together these used 14 vCPU-hours."]}}